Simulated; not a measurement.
{"formula": "MnSiO3", "space_group": "P2_1/c", "property": "core-level shift in X-ray photoemission", "of": {"line": "O 1s", "reference": "IrO₂, in space group 136"}, "method": {"name": "r²SCAN without a U or spin–orbit coupling, with a core electron taken out of one atom in a supercell of 80 atoms, and the valence electrons relaxed (ΔSCF). Our own script subtracts the reference crystal's result", "program": "VASP 6.6.1, with our DFT code and pydefect 0.10.1 for a charged supercell's images", "known_error": "Our only tests on magnets were ten lines of Fe, Co, Ni, NiO, Co₃Sn₂S₂, CuBi₂O₄ and VN (to which r²SCAN gives moments), of which divalent Cu's lay 1.5 eV below the measured one, and the others from 0.7 below to 0.4 above, while in ionic oxides without moments most lines were about 1 eV too high."}, "notes": ["The spins were started in the crystal's antiferromagnetic order, but without its U. The reference, IrO₂, is calculated with no moments allowed, so any shift includes what the moments themselves do.", "The hole leaves the supercell charged. The screening part includes a correction of +0.64 eV for its periodic images, with the electrons' permittivity of 3.2 to 3.4 that our DFT code gives in PBEsol+U.", "Counted from the valence band's top, as the known error's measurements of such crystals are too, a shift tells as much of that top as of the atom's charge. Counted from the Fermi level, as most spectra are, the line would lie higher by up to that top's real distance from the conduction band. The top is r²SCAN's, whose error differs between kinds of state, so a small shift between two crystals with unlike tops may be the functional's.", "The sites of O are numbered as the structure lists them, and a value without a site is the mean over its atoms.", "A positive shift is a higher binding energy than the reference's. The initial-state part is from the level's depth in the ground state, and the screening part is positive where the hole is screened less well than in the reference. Satellites, vibrations and surfaces are left out.", "The level's depth is from the crystal's own cell, and the screening part from two runs of the supercell with the same settings, with the hole and without. There the hole's atom is a species of its own, and the others may have softer PAW files.", "The reference was calculated at its measured structure.", "The remaining notes are on the crystal's structure and ground state.", "The measured crystal that matches it was made under high pressure, and may be only metastable at normal pressure.", "In our tests on oxides of divalent Mn or Ni, the gap in r²SCAN with a U was mostly too narrow, by up to 1.8 eV.", "r²SCAN+U can choose the wrong magnetic order, or give one to a crystal that really has none."], "values": {"binding_energy_from_the_valence_band_top_eV": 531.11, "binding_energy_shift_eV": 1.11, "initial_state_part_eV": -1.36, "screening_part_eV": 2.47, "binding_energy_from_the_valence_band_top_by_site_eV": {"O1": 531.84, "O2": 530.88, "O3": 530.67, "O4": 530.89, "O5": 530.53, "O6": 531.84}, "binding_energy_shift_by_site_eV": {"O1": 1.84, "O2": 0.88, "O3": 0.67, "O4": 0.89, "O5": 0.53, "O6": 1.84}, "initial_state_part_by_site_eV": {"O1": -0.84, "O2": -1.42, "O3": -1.72, "O4": -1.43, "O5": -1.84, "O6": -0.9}, "screening_part_by_site_eV": {"O1": 2.68, "O2": 2.3, "O3": 2.39, "O4": 2.32, "O5": 2.37, "O6": 2.74}, "counted_from": "the valence band's top", "reference_counted_from": "the Fermi level"}, "structure": {"cell": {"a": 9.616, "b": 9.234, "c": 5.318, "beta": 102.89}, "sites": [["Mn", "4e", 0.2481, 0.0122, 0.4797], ["Mn", "4e", 0.249, 0.649, 0.4836], ["Si", "4e", 0.0505, 0.1653, 0.8004], ["Si", "4e", 0.4552, 0.1628, 0.2414], ["O", "4e", 0.1013, 0.213, 0.1081], ["O", "4e", 0.1225, 0.6593, 0.77], ["O", "4e", 0.1297, 0.0182, 0.7548], ["O", "4e", 0.3722, 0.6615, 0.1945], ["O", "4e", 0.3801, 0.0071, 0.2187], ["O", "4e", 0.3968, 0.2404, 0.4792]], "relaxed_in": "r²SCAN+U (U = 1.7 eV on Mn)", "starting_structure": "a measured one from the Crystallography Open Database"}, "ground_state": {"method": "r²SCAN+U", "program": "our DFT code", "energy_above_hull_meV_per_atom": 0, "magnetic_order": "antiferromagnetic"}, "run_times": {"this_property": ["Our DFT code, PBEsol+U DFPT permittivity and Born charges with their ground state (40 atoms, 54 k-points, further k-points of its own for the field's response, spin-polarised): 5.3 min on 16 vCPUs (AMD EPYC).", "pydefect, image-charge correction: 2 s on 4 vCPUs (AMD EPYC).", "Its runs, timed or not, include those on its reference."]}}